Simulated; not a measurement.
{"material": "amorphous La₀.₇Sc₀.₃O₁.₅ on 4H-SiC", "family": "amorphous insulators on GaN and silicon carbide", "design": {"channel": "4H-SiC", "host": "La", "guest": "Sc", "share": 0.3, "nitrogen": 0}, "what": "one periodic stack of amorphous La₀.₇Sc₀.₃O₁.₅ and 4H-SiC(0001), with two interfaces", "formula": "La25Sc11C120H24O66Si120", "method": "Quenched from the melt with the learned potential PET-MAD, and partly relaxed in r²SCAN with the channel's inner planes held. The barriers use this stack's line-up, HSE06 edges for the channel, and dielectric-dependent PBE0 edges for the vibrating glass. The channel is two mirrored halves, whose backs are capped with hydrogen and face each other across a gap.", "check_against_measurements": {"summary": "Barriers for holes were compared with 18 photoemission values from three groups, mostly of simple oxides on GaN. A change of insulator within one group's values was 0.63 eV off, against 1.03 eV for predicting no change, but among the metal oxides alone it was hardly better than predicting no change. Barriers for electrons failed the same check (1.6 eV off, no better than no change), and oxynitrides, the interface's own dipole and the other properties are unchecked.", "properties": {"barrier for holes": {"bar": "missed, with an error in a change of 0.63 eV, where 0.5 was allowed and predicting no change gives 1.03", "least_change_taken_as_resolved": "0.65 eV"}}, "failed": {"barrier for electrons": "an error in a change of 1.63 eV, against a bar of 0.50 and 1.60 for predicting no change"}}, "known_limit": "Against 12 measured cases on GaN and SiC, ten of this method's conduction edges were within about 0.8 eV, as often high as low. MgO's was about 3 eV too low, and that of an oxide of Al and Ti 1.5 eV too high. So a change in the barrier for electrons between insulators was no better than predicting none.", "caveats": ["By our own rule, a cell is partly crystallised if its cations' strongest Bragg peak is over half a perfect crystal's. Glassy ones have 0.15 to 0.4 of it, and some lie between.", "The hybrid's gaps of these glasses can miss those of real films by about 2 eV either way. Silica's is 9.9 eV against a measured 8.9 (Afanas'ev and Stesmans, 2000), and MgO's barriers on GaN are 2.3 eV for holes and 0.1 for electrons, against a measured 1.2 and 2.8 (Supardan and colleagues, 2019)."], "quench_ps": 13.8, "partly_crystallised": false, "strongest_bragg_peak_of_the_cations": 0.29, "barriers_ev": {"electrons": 0.493, "holes": 1.543}, "r2scan_gap_at_one_k_point_ev": 1.762, "largest_force_left_ev_angstrom": 0.096, "structure_from_learned_potential": {"lattice_angstrom": [[9.228, 5.328, 0.0], [-9.228, 5.328, 0.0], [0.0, 0.0, 46.004]], "sites_fractional": [["Si", 0.002, 0.5001, 0.5913], ["Si", 0.1682, 0.836, 0.5975], ["Si", 0.0004, 0.0014, 0.5978], ["Si", 0.1701, 0.3376, 0.5975], ["Si", 0.3386, 0.6702, 0.5975], ["Si", 0.3398, 0.17, 0.5964], ["Si", 0.5038, 0.5033, 0.5961], ["Si", 0.6687, 0.8359, 0.5961], ["Si", 0.5028, 0.0028, 0.5953], ["Si", 0.6705, 0.3356, 0.5941], ["Si", 0.8371, 0.6677, 0.5959], ["Si", 0.8358, 0.1676, 0.5943], ["C", 0.1714, 0.6702, 0.5827], ["C", 0.3348, 0.0009, 0.5824], ["C", 0.1693, 0.169, 0.5838], ["C", 0.3359, 0.5028, 0.5829], ["C", 0.5018, 0.8352, 0.5821], ["C", 0.5037, 0.3368, 0.5816], ["C", 0.6701, 0.6691, 0.5823], ["C", 0.8357, 0.0009, 0.5819], ["C", 0.669, 0.1683, 0.5811], ["C", 0.8355, 0.5021, 0.5808], ["C", 0.0024, 0.8359, 0.5828], ["C", 0.0036, 0.3335, 0.5813], ["Si", 0.1677, 0.6675, 0.5412], ["Si", 0.333, 0.9999, 0.5414], ["Si", 0.1669, 0.1669, 0.542], ["Si", 0.3337, 0.5004, 0.5416], ["Si", 0.5, 0.8333, 0.5412], ["Si", 0.5002, 0.3339, 0.5409], ["Si", 0.6672, 0.6672, 0.5413], ["Si", 0.8338, 0.9996, 0.5411], ["Si", 0.6666, 0.1665, 0.5406], ["Si", 0.8336, 0.5005, 0.5402], ["Si", 0.0005, 0.8343, 0.5416], ["Si", 0.001, 0.3333, 0.5405], ["C", 0.1667, 0.5, 0.5274], ["C", 0.3333, 0.8333, 0.5274], ["C", 0.1667, 1.0, 0.5274], ["C", 0.3333, 0.3333, 0.5274], ["C", 0.5, 0.6667, 0.5274], ["C", 0.5, 0.1667, 0.5274], ["C", 0.6667, 0.5, 0.5274], ["C", 0.8333, 0.8333, 0.5274], ["C", 0.6667, 1.0, 0.5274], ["C", 0.8333, 0.3333, 0.5274], ["C", 0.0, 0.6667, 0.5274], ["C", 0.0, 0.1667, 0.5274], ["Si", 0.1667, 0.5, 0.4862], ["Si", 0.3333, 0.8333, 0.4862], ["Si", 0.1667, 1.0, 0.4862], ["Si", 0.3333, 0.3333, 0.4862], ["Si", 0.5, 0.6667, 0.4862], ["Si", 0.5, 0.1667, 0.4862], ["Si", 0.6667, 0.5, 0.4862], ["Si", 0.8333, 0.8333, 0.4862], ["Si", 0.6667, 1.0, 0.4862], ["Si", 0.8333, 0.3333, 0.4862], ["Si", 0.0, 0.6667, 0.4862], ["Si", 0.0, 0.1667, 0.4862], ["C", 0.1667, 0.6667, 0.4725], ["C", 0.3333, 0.0, 0.4725], ["C", 0.1667, 0.1667, 0.4725], ["C", 0.3333, 0.5, 0.4725], ["C", 0.5, 0.8333, 0.4725], ["C", 0.5, 0.3333, 0.4725], ["C", 0.6667, 0.6667, 0.4725], ["C", 0.8333, 0.0, 0.4725], ["C", 0.6667, 0.1667, 0.4725], ["C", 0.8333, 0.5, 0.4725], ["C", 0.0, 0.8333, 0.4725], ["C", 0.0, 0.3333, 0.4725], ["Si", 0.1667, 0.6667, 0.4315], ["Si", 0.3333, 0.0, 0.4315], ["Si", 0.1667, 0.1667, 0.4315], ["Si", 0.3333, 0.5, 0.4315], ["Si", 0.5, 0.8333, 0.4315], ["Si", 0.5, 0.3333, 0.4315], ["Si", 0.6667, 0.6667, 0.4315], ["Si", 0.8333, 0.0, 0.4315], ["Si", 0.6667, 0.1667, 0.4315], ["Si", 0.8333, 0.5, 0.4315], ["Si", 0.0, 0.8333, 0.4315], ["Si", 0.0, 0.3333, 0.4315], ["C", 1.0, 0.5, 0.4179], ["C", 0.1667, 0.8333, 0.4179], ["C", 0.0, 0.0, 0.4179], ["C", 0.1667, 0.3333, 0.4179], ["C", 0.3333, 0.6667, 0.4179], ["C", 0.3333, 0.1667, 0.4179], ["C", 0.5, 0.5, 0.4179], ["C", 0.6667, 0.8333, 0.4179], ["C", 0.5, 1.0, 0.4179], ["C", 0.6667, 0.3333, 0.4179], ["C", 0.8333, 0.6667, 0.4179], ["C", 0.8333, 0.1667, 0.4179], ["Si", 1.0, 0.5, 0.3768], ["Si", 0.1667, 0.8333, 0.3768], ["Si", 0.0, 0.0, 0.3768], ["Si", 0.1667, 0.3333, 0.3768], ["Si", 0.3333, 0.6667, 0.3768], ["Si", 0.3333, 0.1667, 0.3768], ["Si", 0.5, 0.5, 0.3768], ["Si", 0.6667, 0.8333, 0.3768], ["Si", 0.5, 1.0, 0.3768], ["Si", 0.6667, 0.3333, 0.3768], ["Si", 0.8333, 0.6667, 0.3768], ["Si", 0.8333, 0.1667, 0.3768], ["C", 0.1667, 0.6667, 0.3631], ["C", 0.3333, 0.0, 0.3631], ["C", 0.1667, 0.1667, 0.3631], ["C", 0.3333, 0.5, 0.3631], ["C", 0.5, 0.8333, 0.3631], ["C", 0.5, 0.3333, 0.3631], ["C", 0.6667, 0.6667, 0.3631], ["C", 0.8333, 0.0, 0.3631], ["C", 0.6667, 0.1667, 0.3631], ["C", 0.8333, 0.5, 0.3631], ["C", 0.0, 0.8333, 0.3631], ["C", 0.0, 0.3333, 0.3631], ["H", 0.1667, 0.6667, 0.3398], ["H", 0.3333, 0.0, 0.3398], ["H", 0.1667, 0.1667, 0.3398], ["H", 0.3333, 0.5, 0.3398], ["H", 0.5, 0.8333, 0.3398], ["H", 0.5, 0.3333, 0.3398], ["H", 0.6667, 0.6667, 0.3398], ["H", 0.8333, 0.0, 0.3398], ["H", 0.6667, 0.1667, 0.3398], ["H", 0.8333, 0.5, 0.3398], ["H", 0.0, 0.8333, 0.3398], ["H", 0.0, 0.3333, 0.3398], ["Si", 0.9952, 0.4958, 0.9984], ["Si", 0.1631, 0.8332, 0.9977], ["Si", 0.9992, 0.0086, 0.0004], ["Si", 0.1614, 0.3312, 0.0002], ["Si", 0.3319, 0.6646, 0.9969], ["Si", 0.331, 0.1708, 0.9992], ["Si", 0.5039, 0.502, 0.0004], ["Si", 0.6691, 0.8335, 0.0002], ["Si", 0.4976, 0.9966, 0.9988], ["Si", 0.6645, 0.332, 0.9992], ["Si", 0.8312, 0.6658, 0.0004], ["Si", 0.8304, 0.1655, 0.0037], ["C", 0.1648, 0.6654, 0.0117], ["C", 0.3313, 0.0003, 0.0122], ["C", 0.1664, 0.1692, 0.0145], ["C", 0.3327, 0.4996, 0.0124], ["C", 0.4981, 0.8306, 0.0126], ["C", 0.4999, 0.3337, 0.0138], ["C", 0.6669, 0.6675, 0.0146], ["C", 0.8312, 0.9998, 0.0153], ["C", 0.6619, 0.165, 0.0136], ["C", 0.8317, 0.4983, 0.0135], ["C", 0.9988, 0.8365, 0.0127], ["C", 0.998, 0.334, 0.0146], ["Si", 0.1666, 0.6666, 0.0535], ["Si", 0.3327, 0.9998, 0.0538], ["Si", 0.167, 0.1672, 0.0549], ["Si", 0.3333, 0.5003, 0.054], ["Si", 0.499, 0.8323, 0.054], ["Si", 0.5, 0.3333, 0.0546], ["Si", 0.6667, 0.6668, 0.055], ["Si", 0.833, 1.0, 0.0555], ["Si", 0.6658, 0.1663, 0.0548], ["Si", 0.8332, 0.4996, 0.0544], ["Si", 0.0002, 0.8341, 0.0541], ["Si", 0.9996, 0.3335, 0.0552], ["C", 0.1667, 0.5, 0.0683], ["C", 0.3333, 0.8333, 0.0683], ["C", 0.1667, 1.0, 0.0683], ["C", 0.3333, 0.3333, 0.0683], ["C", 0.5, 0.6667, 0.0683], ["C", 0.5, 0.1667, 0.0683], ["C", 0.6667, 0.5, 0.0683], ["C", 0.8333, 0.8333, 0.0683], ["C", 0.6667, 1.0, 0.0683], ["C", 0.8333, 0.3333, 0.0683], ["C", 0.0, 0.6667, 0.0683], ["C", 0.0, 0.1667, 0.0683], ["Si", 0.1667, 0.5, 0.1095], ["Si", 0.3333, 0.8333, 0.1095], ["Si", 0.1667, 1.0, 0.1095], ["Si", 0.3333, 0.3333, 0.1095], ["Si", 0.5, 0.6667, 0.1095], ["Si", 0.5, 0.1667, 0.1095], ["Si", 0.6667, 0.5, 0.1095], ["Si", 0.8333, 0.8333, 0.1095], ["Si", 0.6667, 1.0, 0.1095], ["Si", 0.8333, 0.3333, 0.1095], ["Si", 0.0, 0.6667, 0.1095], ["Si", 0.0, 0.1667, 0.1095], ["C", 0.1667, 0.6667, 0.1232], ["C", 0.3333, 0.0, 0.1232], ["C", 0.1667, 0.1667, 0.1232], ["C", 0.3333, 0.5, 0.1232], ["C", 0.5, 0.8333, 0.1232], ["C", 0.5, 0.3333, 0.1232], ["C", 0.6667, 0.6667, 0.1232], ["C", 0.8333, 0.0, 0.1232], ["C", 0.6667, 0.1667, 0.1232], ["C", 0.8333, 0.5, 0.1232], ["C", 0.0, 0.8333, 0.1232], ["C", 0.0, 0.3333, 0.1232], ["Si", 0.1667, 0.6667, 0.1642], ["Si", 0.3333, 0.0, 0.1642], ["Si", 0.1667, 0.1667, 0.1642], ["Si", 0.3333, 0.5, 0.1642], ["Si", 0.5, 0.8333, 0.1642], ["Si", 0.5, 0.3333, 0.1642], ["Si", 0.6667, 0.6667, 0.1642], ["Si", 0.8333, 0.0, 0.1642], ["Si", 0.6667, 0.1667, 0.1642], ["Si", 0.8333, 0.5, 0.1642], ["Si", 0.0, 0.8333, 0.1642], ["Si", 0.0, 0.3333, 0.1642], ["C", 1.0, 0.5, 0.1778], ["C", 0.1667, 0.8333, 0.1778], ["C", 0.0, 0.0, 0.1778], ["C", 0.1667, 0.3333, 0.1778], ["C", 0.3333, 0.6667, 0.1778], ["C", 0.3333, 0.1667, 0.1778], ["C", 0.5, 0.5, 0.1778], ["C", 0.6667, 0.8333, 0.1778], ["C", 0.5, 1.0, 0.1778], ["C", 0.6667, 0.3333, 0.1778], ["C", 0.8333, 0.6667, 0.1778], ["C", 0.8333, 0.1667, 0.1778], ["Si", 1.0, 0.5, 0.2189], ["Si", 0.1667, 0.8333, 0.2189], ["Si", 0.0, 0.0, 0.2189], ["Si", 0.1667, 0.3333, 0.2189], ["Si", 0.3333, 0.6667, 0.2189], ["Si", 0.3333, 0.1667, 0.2189], ["Si", 0.5, 0.5, 0.2189], ["Si", 0.6667, 0.8333, 0.2189], ["Si", 0.5, 1.0, 0.2189], ["Si", 0.6667, 0.3333, 0.2189], ["Si", 0.8333, 0.6667, 0.2189], ["Si", 0.8333, 0.1667, 0.2189], ["C", 0.1667, 0.6667, 0.2326], ["C", 0.3333, 0.0, 0.2326], ["C", 0.1667, 0.1667, 0.2326], ["C", 0.3333, 0.5, 0.2326], ["C", 0.5, 0.8333, 0.2326], ["C", 0.5, 0.3333, 0.2326], ["C", 0.6667, 0.6667, 0.2326], ["C", 0.8333, 0.0, 0.2326], ["C", 0.6667, 0.1667, 0.2326], ["C", 0.8333, 0.5, 0.2326], ["C", 0.0, 0.8333, 0.2326], ["C", 0.0, 0.3333, 0.2326], ["H", 0.1667, 0.6667, 0.2559], ["H", 0.3333, 0.0, 0.2559], ["H", 0.1667, 0.1667, 0.2559], ["H", 0.3333, 0.5, 0.2559], ["H", 0.5, 0.8333, 0.2559], ["H", 0.5, 0.3333, 0.2559], ["H", 0.6667, 0.6667, 0.2559], ["H", 0.8333, 0.0, 0.2559], ["H", 0.6667, 0.1667, 0.2559], ["H", 0.8333, 0.5, 0.2559], ["H", 0.0, 0.8333, 0.2559], ["H", 0.0, 0.3333, 0.2559], ["O", 0.0654, 0.7831, 0.7492], ["O", 0.2839, 0.4705, 0.8424], ["La", 0.2085, 0.9196, 0.8636], ["La", 0.0133, 0.5715, 0.658], ["O", 0.8142, 0.8374, 0.7429], ["La", 0.8639, 0.9798, 0.8579], ["O", 0.1417, 0.326, 0.9652], ["O", 0.946, 0.456, 0.8092], ["O", 0.3485, 0.8311, 0.9017], ["O", 0.8285, 0.1879, 0.8536], ["O", 0.1898, 0.5799, 0.7687], ["Sc", 0.4616, 0.3285, 0.7173], ["O", 0.1548, 0.2643, 0.7752], ["O", 0.841, 0.1761, 0.6294], ["Sc", 0.505, 0.8557, 0.6595], ["O", 0.9863, 0.4769, 0.9631], ["O", 0.5149, 0.0115, 0.6308], ["O", 0.6806, 0.34, 0.6296], ["O", 0.6648, 0.8355, 0.6314], ["O", 0.6765, 0.1536, 0.9114], ["Sc", 0.422, 0.0919, 0.7616], ["La", 0.3291, 0.4268, 0.9325], ["O", 0.2969, 0.7997, 0.8268], ["La", 0.2096, 0.7117, 0.7237], ["La", 0.4161, 0.3319, 0.8595], ["O", 0.1691, 0.97, 0.9078], ["O", 0.571, 0.1439, 0.7959], ["O", 0.7008, 0.4054, 0.8548], ["La", 0.9805, 0.3373, 0.769], ["O", 0.8093, 0.6316, 0.7856], ["La", 0.9487, 0.865, 0.9329], ["O", 0.6206, 0.8581, 0.846], ["O", 0.3463, 0.6783, 0.633], ["O", 0.6614, 0.3272, 0.9637], ["O", 0.842, 0.657, 0.6311], ["La", 0.8051, 0.7883, 0.6656], ["La", 0.6824, 0.3858, 0.8011], ["O", 0.1601, 0.5272, 0.6898], ["O", 0.6896, 0.0261, 0.6813], ["O", 0.0618, 0.62, 0.8728], ["Sc", 0.5379, 0.3614, 0.6567], ["O", 0.4749, 0.6337, 0.9041], ["La", 0.0457, 0.4053, 0.8551], ["La", 0.8164, 0.6134, 0.7303], ["O", 0.3541, 0.8626, 0.6861], ["O", 0.5817, 0.7612, 0.7811], ["La", 0.3929, 0.698, 0.8648], ["Sc", 0.1679, 0.1365, 0.8062], ["La", 0.0727, 0.0132, 0.7419], ["Sc", 0.6619, 0.2037, 0.8716], ["Sc", 0.6842, 0.1793, 0.6557], ["O", 0.595, 0.3004, 0.7459], ["La", 0.3555, 0.5156, 0.6729], ["La", 0.5651, 0.8626, 0.9283], ["La", 0.4125, 0.099, 0.9285], ["O", 0.6884, 0.8422, 0.9653], ["Sc", 0.7396, 0.2729, 0.7167], ["O", 0.9905, 0.0001, 0.6333], ["La", 0.5232, 0.9202, 0.8051], ["O", 0.2369, 0.0185, 0.7869], ["O", 0.9835, 0.7102, 0.6905], ["O", 0.5026, 0.9943, 0.9634], ["O", 0.1532, 0.829, 0.9621], ["O", 0.8978, 0.4511, 0.7377], ["O", 0.177, 0.1357, 0.8494], ["O", 0.9353, 0.7966, 0.8535], ["O", 0.3615, 0.1773, 0.6313], ["O", 0.3333, 0.66, 0.9608], ["La", 0.9117, 0.2166, 0.9363], ["O", 0.31, 0.108, 0.7267], ["O", 0.823, 0.6571, 0.9653], ["O", 0.448, 0.1245, 0.8677], ["O", 0.4922, 0.3535, 0.9117], ["O", 0.4406, 0.349, 0.8091], ["O", 0.0164, 0.0132, 0.6933], ["O", 0.328, 0.1862, 0.9643], ["O", 0.4248, 0.4732, 0.7359], ["O", 0.0943, 0.3986, 0.9067], ["O", 0.1619, 0.3474, 0.6328], ["O", 0.6412, 0.503, 0.6906], ["La", 0.2626, 0.0178, 0.6713], ["La", 0.088, 0.7077, 0.7952], ["O", 0.5566, 0.2134, 0.6846], ["O", 0.1655, 0.8307, 0.6327], ["O", 0.8335, 0.6101, 0.9106], ["La", 0.994, 0.1888, 0.6676], ["La", 0.6321, 0.9012, 0.7277], ["La", 0.3743, 0.503, 0.7811], ["O", 0.5568, 0.7383, 0.6876], ["O", 0.8594, 0.3298, 0.6791], ["O", 0.8428, 0.9929, 0.9085], ["O", 0.3428, 0.2948, 0.6802], ["La", 0.1334, 0.6485, 0.9283], ["O", 0.435, 0.9142, 0.7535], ["O", 0.9924, 0.0351, 0.9659], ["O", 0.5065, 0.5022, 0.6316], ["Sc", 0.7842, 0.8034, 0.786], ["Sc", 0.6708, 0.4849, 0.9392], ["Sc", 0.8661, 0.6022, 0.8698], ["O", 0.9443, 0.9912, 0.8016], ["O", 0.7952, 0.1482, 0.7395], ["O", 0.5211, 0.509, 0.9649]]}, "structure_after_r2scan": {"lattice_angstrom": [[9.228, 5.328, 0.0], [-9.228, 5.328, 0.0], [0.0, 0.0, 46.004]], "sites_fractional": [["Si", 0.0014, 0.4988, 0.5863], ["Si", 0.1661, 0.8361, 0.5975], ["Si", 0.9988, 0.0012, 0.5979], ["Si", 0.1701, 0.3368, 0.5978], ["Si", 0.3382, 0.6676, 0.5977], ["Si", 0.338, 0.1677, 0.5964], ["Si", 0.5021, 0.5018, 0.5965], ["Si", 0.667, 0.8346, 0.5959], ["Si", 0.5003, 0.0005, 0.5955], ["Si", 0.6676, 0.3324, 0.5944], ["Si", 0.8362, 0.6687, 0.5962], ["Si", 0.8325, 0.1657, 0.5944], ["C", 0.1693, 0.6683, 0.5833], ["C", 0.333, 0.999, 0.5823], ["C", 0.1683, 0.1683, 0.584], ["C", 0.3349, 0.5014, 0.5829], ["C", 0.4998, 0.8335, 0.5821], ["C", 0.5024, 0.3355, 0.5819], ["C", 0.6689, 0.6675, 0.5825], ["C", 0.8342, 0.0005, 0.5819], ["C", 0.6667, 0.1666, 0.5812], ["C", 0.8345, 0.5008, 0.5814], ["C", 0.0011, 0.8356, 0.5828], ["C", 0.0022, 0.3321, 0.5814], ["Si", 0.1681, 0.6679, 0.5406], ["Si", 0.3327, 0.9999, 0.5415], ["Si", 0.1672, 0.1669, 0.5422], ["Si", 0.3342, 0.5001, 0.5417], ["Si", 0.5001, 0.833, 0.5413], ["Si", 0.4997, 0.3333, 0.5412], ["Si", 0.6671, 0.6672, 0.5415], ["Si", 0.8332, 0.9994, 0.5413], ["Si", 0.6657, 0.1656, 0.5407], ["Si", 0.8326, 0.5002, 0.5398], ["Si", 0.0003, 0.8349, 0.5417], ["Si", 0.0006, 0.3322, 0.54], ["C", 0.1667, 0.5, 0.5274], ["C", 0.3333, 0.8333, 0.5274], ["C", 0.1667, 1.0, 0.5274], ["C", 0.3333, 0.3333, 0.5274], ["C", 0.5, 0.6667, 0.5274], ["C", 0.5, 0.1667, 0.5274], ["C", 0.6667, 0.5, 0.5274], ["C", 0.8333, 0.8333, 0.5274], ["C", 0.6667, 1.0, 0.5274], ["C", 0.8333, 0.3333, 0.5274], ["C", 0.0, 0.6667, 0.5274], ["C", 0.0, 0.1667, 0.5274], ["Si", 0.1667, 0.5, 0.4862], ["Si", 0.3333, 0.8333, 0.4862], ["Si", 0.1667, 1.0, 0.4862], ["Si", 0.3333, 0.3333, 0.4862], ["Si", 0.5, 0.6667, 0.4862], ["Si", 0.5, 0.1667, 0.4862], ["Si", 0.6667, 0.5, 0.4862], ["Si", 0.8333, 0.8333, 0.4862], ["Si", 0.6667, 1.0, 0.4862], ["Si", 0.8333, 0.3333, 0.4862], ["Si", 0.0, 0.6667, 0.4862], ["Si", 0.0, 0.1667, 0.4862], ["C", 0.1667, 0.6667, 0.4725], ["C", 0.3333, 0.0, 0.4725], ["C", 0.1667, 0.1667, 0.4725], ["C", 0.3333, 0.5, 0.4725], ["C", 0.5, 0.8333, 0.4725], ["C", 0.5, 0.3333, 0.4725], ["C", 0.6667, 0.6667, 0.4725], ["C", 0.8333, 0.0, 0.4725], ["C", 0.6667, 0.1667, 0.4725], ["C", 0.8333, 0.5, 0.4725], ["C", 0.0, 0.8333, 0.4725], ["C", 0.0, 0.3333, 0.4725], ["Si", 0.1667, 0.6667, 0.4315], ["Si", 0.3333, 0.0, 0.4315], ["Si", 0.1667, 0.1667, 0.4315], ["Si", 0.3333, 0.5, 0.4315], ["Si", 0.5, 0.8333, 0.4315], ["Si", 0.5, 0.3333, 0.4315], ["Si", 0.6667, 0.6667, 0.4315], ["Si", 0.8333, 0.0, 0.4315], ["Si", 0.6667, 0.1667, 0.4315], ["Si", 0.8333, 0.5, 0.4315], ["Si", 0.0, 0.8333, 0.4315], ["Si", 0.0, 0.3333, 0.4315], ["C", 1.0, 0.5, 0.4179], ["C", 0.1667, 0.8333, 0.4179], ["C", 0.0, 0.0, 0.4179], ["C", 0.1667, 0.3333, 0.4179], ["C", 0.3333, 0.6667, 0.4179], ["C", 0.3333, 0.1667, 0.4179], ["C", 0.5, 0.5, 0.4179], ["C", 0.6667, 0.8333, 0.4179], ["C", 0.5, 1.0, 0.4179], ["C", 0.6667, 0.3333, 0.4179], ["C", 0.8333, 0.6667, 0.4179], ["C", 0.8333, 0.1667, 0.4179], ["Si", 1.0, 0.5, 0.3768], ["Si", 0.1667, 0.8333, 0.3768], ["Si", 0.0, 0.0, 0.3768], ["Si", 0.1667, 0.3333, 0.3768], ["Si", 0.3333, 0.6667, 0.3768], ["Si", 0.3333, 0.1667, 0.3768], ["Si", 0.5, 0.5, 0.3768], ["Si", 0.6667, 0.8333, 0.3768], ["Si", 0.5, 1.0, 0.3768], ["Si", 0.6667, 0.3333, 0.3768], ["Si", 0.8333, 0.6667, 0.3768], ["Si", 0.8333, 0.1667, 0.3768], ["C", 0.1667, 0.6667, 0.3631], ["C", 0.3333, 0.0, 0.3631], ["C", 0.1667, 0.1667, 0.3631], ["C", 0.3333, 0.5, 0.3631], ["C", 0.5, 0.8333, 0.3631], ["C", 0.5, 0.3333, 0.3631], ["C", 0.6667, 0.6667, 0.3631], ["C", 0.8333, 0.0, 0.3631], ["C", 0.6667, 0.1667, 0.3631], ["C", 0.8333, 0.5, 0.3631], ["C", 0.0, 0.8333, 0.3631], ["C", 0.0, 0.3333, 0.3631], ["H", 0.1667, 0.6667, 0.3398], ["H", 0.3333, 0.0, 0.3398], ["H", 0.1667, 0.1667, 0.3398], ["H", 0.3333, 0.5, 0.3398], ["H", 0.5, 0.8333, 0.3398], ["H", 0.5, 0.3333, 0.3398], ["H", 0.6667, 0.6667, 0.3398], ["H", 0.8333, 0.0, 0.3398], ["H", 0.6667, 0.1667, 0.3398], ["H", 0.8333, 0.5, 0.3398], ["H", 0.0, 0.8333, 0.3398], ["H", 0.0, 0.3333, 0.3398], ["Si", 0.9955, 0.497, 0.9977], ["Si", 0.1628, 0.8322, 0.9985], ["Si", 0.0002, 0.0084, 0.0001], ["Si", 0.1651, 0.3307, 0.9997], ["Si", 0.3328, 0.6645, 0.9973], ["Si", 0.331, 0.1682, 0.9993], ["Si", 0.5027, 0.5006, 0.0006], ["Si", 0.6673, 0.8315, 0.0006], ["Si", 0.4961, 0.9948, 0.999], ["Si", 0.6642, 0.3342, 0.9988], ["Si", 0.8309, 0.6654, 0.0003], ["Si", 0.8304, 0.1649, 0.0093], ["C", 0.1648, 0.6642, 0.0118], ["C", 0.3317, 0.9992, 0.0126], ["C", 0.1667, 0.1681, 0.0143], ["C", 0.3326, 0.4993, 0.0126], ["C", 0.4983, 0.8305, 0.0129], ["C", 0.4994, 0.3325, 0.0138], ["C", 0.6665, 0.6666, 0.0146], ["C", 0.8311, 0.9989, 0.0153], ["C", 0.6627, 0.1655, 0.013], ["C", 0.8322, 0.4982, 0.0132], ["C", 0.9979, 0.8362, 0.0127], ["C", 0.9986, 0.333, 0.0137], ["Si", 0.1663, 0.6664, 0.0535], ["Si", 0.3325, 0.9992, 0.0539], ["Si", 0.1675, 0.1669, 0.0547], ["Si", 0.3335, 0.5, 0.054], ["Si", 0.4984, 0.8317, 0.0541], ["Si", 0.5, 0.3335, 0.0544], ["Si", 0.6663, 0.6662, 0.0549], ["Si", 0.833, 0.999, 0.0561], ["Si", 0.665, 0.1665, 0.0553], ["Si", 0.8332, 0.5001, 0.0542], ["Si", 0.0001, 0.8341, 0.054], ["Si", 0.0006, 0.3341, 0.0555], ["C", 0.1667, 0.5, 0.0683], ["C", 0.3333, 0.8333, 0.0683], ["C", 0.1667, 1.0, 0.0683], ["C", 0.3333, 0.3333, 0.0683], ["C", 0.5, 0.6667, 0.0683], ["C", 0.5, 0.1667, 0.0683], ["C", 0.6667, 0.5, 0.0683], ["C", 0.8333, 0.8333, 0.0683], ["C", 0.6667, 1.0, 0.0683], ["C", 0.8333, 0.3333, 0.0683], ["C", 0.0, 0.6667, 0.0683], ["C", 0.0, 0.1667, 0.0683], ["Si", 0.1667, 0.5, 0.1095], ["Si", 0.3333, 0.8333, 0.1095], ["Si", 0.1667, 1.0, 0.1095], ["Si", 0.3333, 0.3333, 0.1095], ["Si", 0.5, 0.6667, 0.1095], ["Si", 0.5, 0.1667, 0.1095], ["Si", 0.6667, 0.5, 0.1095], ["Si", 0.8333, 0.8333, 0.1095], ["Si", 0.6667, 1.0, 0.1095], ["Si", 0.8333, 0.3333, 0.1095], ["Si", 0.0, 0.6667, 0.1095], ["Si", 0.0, 0.1667, 0.1095], ["C", 0.1667, 0.6667, 0.1232], ["C", 0.3333, 0.0, 0.1232], ["C", 0.1667, 0.1667, 0.1232], ["C", 0.3333, 0.5, 0.1232], ["C", 0.5, 0.8333, 0.1232], ["C", 0.5, 0.3333, 0.1232], ["C", 0.6667, 0.6667, 0.1232], ["C", 0.8333, 0.0, 0.1232], ["C", 0.6667, 0.1667, 0.1232], ["C", 0.8333, 0.5, 0.1232], ["C", 0.0, 0.8333, 0.1232], ["C", 0.0, 0.3333, 0.1232], ["Si", 0.1667, 0.6667, 0.1642], ["Si", 0.3333, 0.0, 0.1642], ["Si", 0.1667, 0.1667, 0.1642], ["Si", 0.3333, 0.5, 0.1642], ["Si", 0.5, 0.8333, 0.1642], ["Si", 0.5, 0.3333, 0.1642], ["Si", 0.6667, 0.6667, 0.1642], ["Si", 0.8333, 0.0, 0.1642], ["Si", 0.6667, 0.1667, 0.1642], ["Si", 0.8333, 0.5, 0.1642], ["Si", 0.0, 0.8333, 0.1642], ["Si", 0.0, 0.3333, 0.1642], ["C", 1.0, 0.5, 0.1778], ["C", 0.1667, 0.8333, 0.1778], ["C", 0.0, 0.0, 0.1778], ["C", 0.1667, 0.3333, 0.1778], ["C", 0.3333, 0.6667, 0.1778], ["C", 0.3333, 0.1667, 0.1778], ["C", 0.5, 0.5, 0.1778], ["C", 0.6667, 0.8333, 0.1778], ["C", 0.5, 1.0, 0.1778], ["C", 0.6667, 0.3333, 0.1778], ["C", 0.8333, 0.6667, 0.1778], ["C", 0.8333, 0.1667, 0.1778], ["Si", 1.0, 0.5, 0.2189], ["Si", 0.1667, 0.8333, 0.2189], ["Si", 0.0, 0.0, 0.2189], ["Si", 0.1667, 0.3333, 0.2189], ["Si", 0.3333, 0.6667, 0.2189], ["Si", 0.3333, 0.1667, 0.2189], ["Si", 0.5, 0.5, 0.2189], ["Si", 0.6667, 0.8333, 0.2189], ["Si", 0.5, 1.0, 0.2189], ["Si", 0.6667, 0.3333, 0.2189], ["Si", 0.8333, 0.6667, 0.2189], ["Si", 0.8333, 0.1667, 0.2189], ["C", 0.1667, 0.6667, 0.2326], ["C", 0.3333, 0.0, 0.2326], ["C", 0.1667, 0.1667, 0.2326], ["C", 0.3333, 0.5, 0.2326], ["C", 0.5, 0.8333, 0.2326], ["C", 0.5, 0.3333, 0.2326], ["C", 0.6667, 0.6667, 0.2326], ["C", 0.8333, 0.0, 0.2326], ["C", 0.6667, 0.1667, 0.2326], ["C", 0.8333, 0.5, 0.2326], ["C", 0.0, 0.8333, 0.2326], ["C", 0.0, 0.3333, 0.2326], ["H", 0.1667, 0.6667, 0.2559], ["H", 0.3333, 0.0, 0.2559], ["H", 0.1667, 0.1667, 0.2559], ["H", 0.3333, 0.5, 0.2559], ["H", 0.5, 0.8333, 0.2559], ["H", 0.5, 0.3333, 0.2559], ["H", 0.6667, 0.6667, 0.2559], ["H", 0.8333, 0.0, 0.2559], ["H", 0.6667, 0.1667, 0.2559], ["H", 0.8333, 0.5, 0.2559], ["H", 0.0, 0.8333, 0.2559], ["H", 0.0, 0.3333, 0.2559], ["O", 0.0414, 0.7802, 0.7514], ["O", 0.3178, 0.4686, 0.8505], ["La", 0.227, 0.8914, 0.8644], ["La", 0.0078, 0.5732, 0.6586], ["O", 0.796, 0.8358, 0.7453], ["La", 0.9053, 0.9924, 0.8543], ["O", 0.1503, 0.3292, 0.9647], ["O", 0.9414, 0.4687, 0.8098], ["O", 0.3668, 0.8109, 0.8982], ["O", 0.8631, 0.2018, 0.8549], ["O", 0.1989, 0.558, 0.7652], ["Sc", 0.4509, 0.3087, 0.7159], ["O", 0.1437, 0.2452, 0.777], ["O", 0.8385, 0.1791, 0.6293], ["Sc", 0.4996, 0.8486, 0.6591], ["O", 0.9901, 0.4777, 0.9625], ["O", 0.5099, 0.0073, 0.6311], ["O", 0.6788, 0.3381, 0.6299], ["O", 0.6612, 0.8335, 0.6311], ["O", 0.6889, 0.1543, 0.9111], ["Sc", 0.4191, 0.0861, 0.7621], ["La", 0.3363, 0.4429, 0.9309], ["O", 0.2777, 0.7392, 0.8327], ["La", 0.1924, 0.7042, 0.7259], ["La", 0.4205, 0.3115, 0.8597], ["O", 0.174, 0.9297, 0.9089], ["O", 0.5783, 0.1228, 0.795], ["O", 0.6951, 0.3926, 0.8549], ["La", 0.9833, 0.3446, 0.77], ["O", 0.7668, 0.6189, 0.7874], ["La", 0.9538, 0.8615, 0.9328], ["O", 0.6744, 0.8461, 0.8312], ["O", 0.3423, 0.674, 0.6332], ["O", 0.6582, 0.33, 0.9632], ["O", 0.8419, 0.6563, 0.6313], ["La", 0.8029, 0.7946, 0.6653], ["La", 0.6782, 0.3673, 0.7998], ["O", 0.1515, 0.5225, 0.6903], ["O", 0.6895, 0.0204, 0.6796], ["O", 0.0423, 0.6006, 0.8793], ["Sc", 0.5313, 0.3557, 0.6562], ["O", 0.5153, 0.6506, 0.9055], ["La", 0.0765, 0.4346, 0.8538], ["La", 0.7986, 0.6146, 0.7316], ["O", 0.3495, 0.8533, 0.6866], ["O", 0.5496, 0.7432, 0.7762], ["La", 0.457, 0.7029, 0.8626], ["Sc", 0.1954, 0.1276, 0.8056], ["La", 0.0473, 0.0093, 0.743], ["Sc", 0.6805, 0.2005, 0.8705], ["Sc", 0.6787, 0.1747, 0.6562], ["O", 0.5856, 0.2933, 0.7468], ["La", 0.3503, 0.5099, 0.6752], ["La", 0.5797, 0.8734, 0.9283], ["La", 0.4246, 0.1072, 0.9288], ["O", 0.6902, 0.8439, 0.9659], ["Sc", 0.7418, 0.2806, 0.7174], ["O", 0.9867, 0.9987, 0.6334], ["La", 0.4705, 0.879, 0.8006], ["O", 0.257, 0.9846, 0.7936], ["O", 0.9848, 0.7065, 0.6916], ["O", 0.5036, 0.995, 0.9636], ["O", 0.1521, 0.827, 0.9633], ["O", 0.8876, 0.4557, 0.7401], ["O", 0.1764, 0.1194, 0.8486], ["O", 0.9573, 0.7797, 0.8484], ["O", 0.3604, 0.1715, 0.6313], ["O", 0.3378, 0.6622, 0.9612], ["La", 0.9323, 0.2212, 0.9326], ["O", 0.2951, 0.0987, 0.7295], ["O", 0.823, 0.6561, 0.9651], ["O", 0.4613, 0.1086, 0.8688], ["O", 0.4849, 0.3479, 0.9117], ["O", 0.4179, 0.3057, 0.8067], ["O", 0.988, 0.0037, 0.6941], ["O", 0.3268, 0.1765, 0.9643], ["O", 0.4104, 0.4586, 0.7307], ["O", 0.1096, 0.3957, 0.906], ["O", 0.158, 0.3472, 0.6329], ["O", 0.6361, 0.4877, 0.6913], ["La", 0.2635, 0.0092, 0.6712], ["La", 0.0375, 0.7313, 0.7999], ["O", 0.5442, 0.2019, 0.6848], ["O", 0.1626, 0.8275, 0.6327], ["O", 0.8093, 0.6228, 0.9084], ["La", 0.9881, 0.1902, 0.6681], ["La", 0.6278, 0.9031, 0.7268], ["La", 0.3715, 0.4845, 0.7759], ["O", 0.557, 0.734, 0.6874], ["O", 0.8524, 0.3283, 0.6792], ["O", 0.861, 0.9934, 0.9056], ["O", 0.3325, 0.2823, 0.6795], ["La", 0.1494, 0.6618, 0.929], ["O", 0.4243, 0.9084, 0.751], ["O", 0.9889, 0.0346, 0.9657], ["O", 0.5023, 0.4991, 0.632], ["Sc", 0.7527, 0.7988, 0.7906], ["Sc", 0.6672, 0.4915, 0.939], ["Sc", 0.8583, 0.593, 0.87], ["O", 0.9672, 0.9543, 0.7989], ["O", 0.8032, 0.1566, 0.7378], ["O", 0.5183, 0.5071, 0.9652]]}, "definitions": "The barrier for holes is the channel's valence edge less the insulator's, and that for electrons is the insulator's conduction edge less the channel's. By our own rule, the glass's valence edge passes over one filled level for every 20 anions, which in oxides usually puts it 0.2 to 0.7 eV under the highest, and with nitrogen can put it further. Its conduction edge passes over up to as many empty levels that are spread over fewer than ten atoms.", "run_times": ["r²SCAN and HSE06 on the channel's crystal (8 atoms): 8 s on 16 vCPUs (Intel Xeon).", "melt, quench and vibrations of the glass with PET-MAD, 6 runs (100 atoms): 1,691 to 1,967 s each on 4 vCPUs (AMD EPYC).", "r²SCAN relaxation of the glass in the DFT code, 6 runs (100 atoms): 163 to 811 s each on 16 vCPUs (AMD EPYC, Intel Xeon).", "levels of the glass in the DFT code, once with HSE06 and twice with dielectric-dependent PBE0, 6 runs (100 atoms): 260 to 1,423 s each on 16 vCPUs (AMD EPYC, Intel Xeon).", "melt and quench of the insulator on the channel with PET-MAD, 10 runs (270 atoms): 634 to 1,962 s each on 16 vCPUs (AMD EPYC, Intel Xeon).", "r²SCAN relaxation of the stack in the DFT code, 10 runs (366 atoms): 245 to 580 s each on 16 vCPUs (AMD EPYC, Intel Xeon)."]}